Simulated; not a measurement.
{"formula": "K2PdSe10", "space_group": "Pbam", "property": "relaxed structure and ground state", "method": {"name": "LAK", "program": "VASP 6.6.1", "in_general": "The crystal is relaxed with density functional theory in VASP, a plane-wave PAW code, using LAK, a meta-GGA functional, with spin. DFT starts from a learned potential's guess (PET-MAD or PET-OMat) where that lies near the starting structure, and from the starting structure too where the guess goes far. A few collinear magnetic orders are tried wherever a moment survives, and the relaxation keeps the starting symmetry unless such an order lowers it. All this is at 0 K, for perfectly ordered crystals, without zero-point energy, spin–orbit coupling, a Hubbard U or long-range dispersion forces. VASP gives the energies, forces and stresses, and our own optimiser moves the atoms and the cell, with the stress corrected for the finite cutoff."}, "values": {"volume_Å3_per_atom": 31.56, "density_g_per_cm3": 3.94, "formation_energy_eV_per_atom": -0.45, "band_gap_eV": 1.29, "least_direct_gap_eV": 1.3, "magnetic_order": "none"}, "structure": {"cell": {"a": 8.622, "b": 17.003, "c": 11.195}, "sites": [["K", "4g", 0.2228, 0.1203, 0], ["K", "4h", 0.244, 0.3877, 0.5], ["Pd", "4e", 0, 0, 0.2511], ["Se", "4g", 0.142, 0.4028, 0], ["Se", "4h", 0.1881, 0.179, 0.5], ["Se", "8i", 0.0369, 0.8551, 0.2272], ["Se", "8i", 0.1546, 0.6484, 0.3327], ["Se", "8i", 0.2076, 0.3236, 0.1666], ["Se", "8i", 0.2133, 0.5183, 0.2732]], "relaxed_in": "LAK", "starting_structure": "a measured one from the Crystallography Open Database", "before_relaxation": {"space_group": "Pbam", "cell": {"a": 8.293, "b": 16.432, "c": 10.987}, "sites": [["K", "4g", 0.2224, 0.1256, 0], ["K", "4h", 0.2329, 0.3881, 0.5], ["Pd", "4e", 0, 0, 0.2515], ["Se", "4g", 0.1464, 0.4106, 0], ["Se", "4h", 0.1729, 0.1763, 0.5], ["Se", "8i", 0.0353, 0.8535, 0.2322], ["Se", "8i", 0.1555, 0.6524, 0.3329], ["Se", "8i", 0.1992, 0.3249, 0.1666], ["Se", "8i", 0.2083, 0.5175, 0.2692]]}}, "measured": ["The calculation began from the structure of COD 8107492 (Kim, Zeitschrift für Kristallographie - New Crystal Structures, 2023, doi:10.1515/ncrs-2023-0081)."], "notes_on_the_results": {"notes": ["Relaxed K₂PdSe₁₀: space group Pbam, 52 atoms in the primitive cell, 31.56 Å³ per atom, 3.94 g/cm³", "Neighbours: K1 and K2 have 10 Se at 3.38 to 3.99 Å [2 more Se at 4.56 to 4.68 Å]. Pd has 4 Se at 2.50 Å [PdSe₄ square]. Se1, Se2, Se4 and Se5 have 2 Se at 2.36 to 2.37 Å (104 to 109° apart) and 2 K at 3.58 to 3.99 Å. Se3 and Se6 have 1 Se at 2.36 to 2.37 Å, 1 Pd at 2.50 Å (Se–Se–Pd 111 to 112°) and 2 K at 3.38 to 3.63 Å. The shortest K–Pd distance is 3.97 Å.", "DFT ends in this structure both from the starting structure and from a learned potential's guess.", "Formation energy: −0.450 eV per atom, from bcc K (space group Im-3m), fcc Pd (space group Fm-3m, ferromagnetic in LAK, unlike the real metal) and trigonal Se (space group P3_121).", "Magnetism: no moments survive from a start with parallel spins.", "Band gap (LAK): 1.29 eV, indirect, from Γ to a point near k = (0, 0, 0.25). At their nearest, the two edges' k-points lie 0.14 Å⁻¹ apart. The least direct gap is 1.30 eV, at Γ. Here k is in the reciprocal axes of the conventional cell."]}, "run_times": {"this_calculation": ["The learned potential PET-MAD, first guess at the structure, which DFT may not use (52 atoms): 24 s on 4 vCPUs (AMD EPYC).", "VASP, LAK single point, 3 runs (52 atoms): from 13 min (4 k-points, spin-polarised, light settings) to 33 min (18 k-points) on 16 vCPUs (AMD EPYC), summing to 63 min.", "The learned potential PET-OMat, finite-difference Hessian to precondition DFT's relaxation, 2 runs (52 atoms): 16 to 17 s each on 4 vCPUs (AMD EPYC).", "VASP, LAK relaxation, 2 runs (52 atoms, 4 k-points): 39 min (5 steps) and 40 min (6 steps) on 16 vCPUs (AMD EPYC).", "VASP, LAK single point with band energies (52 atoms, 8 k-points, bands at 45 k-points): 90 min on 16 vCPUs (AMD EPYC).", "Together these used 62 vCPU-hours."]}}